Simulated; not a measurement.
{"formula": "AuSbTe", "space_group": "C2/c", "property": "refractive index and optical absorption", "method": {"name": "r²SCAN+rVV10 by independent particles, moved to HSE06's gap, without excitons, local fields, phonons or spin–orbit coupling", "program": "dft", "known_error": "In our tests on 54 crystals with direct gaps over 1.2 eV, it missed the refractive index measured below the gap by 3% on average, while Abbe numbers were about a quarter too high, and absorption near the edge was often only half the measured."}, "notes": ["Local fields, which are strong in a molecule or a molecular ion, would lower the index most along its bonds, and can halve the birefringence.", "Coordinates of k are in the reciprocal axes of the conventional cell.", "The remaining notes are on the crystal's structure and ground state.", "The ground state's two gaps alone don't show whether spin–orbit coupling has inverted the bands.", "Without spin–orbit coupling, a narrow gap in r²SCAN+rVV10 of a compound of Sb, Te, Hg or Tl can be too wide as well as too narrow."], "caution": "Some of these results are doubtful; see the notes after them.", "values": {"refractive_index_at_long_wavelengths": 5.91, "electronic_permittivity": 35.0, "refractive_index_at_589_nm": 4.37, "refractive_index_at_589_nm_by_polarisation": {"nearly perpendicular to the ab plane": 4.46, "at 6° from a": 4.11, "along b": 4.57}, "birefringence_at_long_wavelengths": 0.677, "birefringence_at_589_nm": 0.463, "abbe_number": null, "onset_of_direct_absorption_at_1_per_μm_eV": 0.71, "onset_above_band_gap_eV": 0.28, "onset_of_direct_absorption_at_10_per_μm_eV": 0.82, "direct_absorption_at_589_nm_per_μm": 83, "efficiency_of_an_ideal_solar_cell_0.5_μm_thick_by_direct_absorption_percent": 9.9}, "structure": {"cell": {"a": 12.053, "b": 4.527, "c": 12.442, "beta": 106}, "sites": [["Au", "8f", 0.1282, 0.2249, 0.1273], ["Sb", "8f", 0.0296, 0.2185, 0.9045], ["Te", "8f", 0.1995, 0.1507, 0.3544]], "relaxed_in": "r²SCAN+rVV10", "starting_structure": "a calculated one from the Open Quantum Materials Database"}, "ground_state": {"method": "r²SCAN+rVV10", "program": "dft", "energy_above_hull_meV_per_atom": 0, "magnetic_order": "none"}, "notes_on_the_results": {"notes": ["Every transition is moved up by 0.18 eV, which makes the least direct gap 0.70 eV, as in HSE06. The band gap in HSE06 is 0.43 eV, and without phonons nothing is absorbed between the two.", "The transition across r²SCAN+rVV10's least direct gap, at a point near k = (0.76, 0.26, −0.47), is allowed: its Kane energy 2|p|²/m is 2.46 eV, as a mean over polarisations.", "The polarisations' onsets lie close together: their spread, from where one reaches 1 per μm to where all do, is 0.08 eV.", "Up to 8 eV, the mean ε₂, smoothed, has a peak of 44 at 1.5 eV.", "Light of 589 nm lies above the direct gap, so the index there is the real part of a complex one, which we haven't tested and which can change fast with the wavelength. The mean index doesn't rise from 656 nm to 486, where it is 4.78 and 3.41, so it has no Abbe number.", "Sunlight (AM1.5G) offers 66.8 mA/cm² above the band gap of 0.43 eV, of which a film 500 nm thick on a mirror, with no reflection at its front, absorbs 60.0 by direct transitions. With only the radiative loss of a perfect absorber with that gap, a film's efficiency would be 9.9%.", "Spin–orbit coupling, which is left out, narrows the least direct gap by 0.07 eV, and may move the onsets by as much.", "The onsets share the error of HSE06's gap. In our tests on 27 semiconductors to which it gave under 1 eV, HSE06 missed the measured gap by 0.2 eV on average."]}, "run_times": {"this_property": ["HSE06 single point with band energies, 3 runs (12 atoms, 60 k-points): from 58 s (bands at 17 k-points) to 63 s (bands at 16 k-points) on 16 vCPUs (AMD EPYC), summing to 3.0 min.", "r²SCAN+rVV10 single point with independent-particle optics, 2 runs (12 atoms, 120 k-points): 30 s (1 k-point for the optics, 19 empty bands) and 37 min (59 empty bands) on 4 vCPUs.", "Together these used 3.3 vCPU-hours."]}}